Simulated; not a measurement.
{"formula": "Cs2In2(Te4O10)(TeO3)2", "space_group": "P-1", "property": "the gap and the moments in a hybrid functional", "method": {"name": "a hybrid functional, starting from the crystal as relaxed in r²SCAN", "program": "dft", "settings": {"hybrid": "PBE0"}, "run_in": "PBE0", "as_run": ["The DFT code calculated the crystal as relaxed in r²SCAN, with no atom moved, in PBE0, which has 25% exact exchange at every range, with the rest of exchange and correlation from PBE."], "in_general": "Bands and any moments are made self-consistent in the hybrid from the ground state's magnetic order, with atoms held and without spin–orbit coupling. The less a crystal screens, the more exact exchange it needs. In our tests against 125 nonmagnetic solids' measured gaps, HSE06 was mostly nearer where PBE0 gave under 5 eV, which averaged 0.5 too wide. PBE0 was nearer above. Beyond 6.5 eV both fell short. The DFT code gives the levels and the moments, and our own scripts find the band edges among them."}, "notes": ["The DFT code calculated the crystal as relaxed in r²SCAN, with no atom moved, in PBE0, which has 25% exact exchange at every range, with the rest of exchange and correlation from PBE."], "values": {"band_gap_by_PBE0_in_eV": 5.1}, "structure": {"cell": {"a": 5.831, "b": 7.849, "c": 11.349, "alpha": 79.27, "beta": 89.44, "gamma": 70.03}, "sites": [["Cs", "2i", 0.1743, 0.6128, 0.3385], ["In", "1a", 0, 0, 0], ["In", "1f", 0.5, 0, 0.5], ["Te", "2i", 0.0721, 0.8276, 0.6524], ["Te", "2i", 0.2191, 0.5136, 0.9206], ["Te", "2i", 0.4856, 0.0227, 0.1655], ["O", "2i", 0.1108, 0.4708, 0.1016], ["O", "2i", 0.1683, 0.222, 0.4278], ["O", "2i", 0.1724, 0.7611, 0.9194], ["O", "2i", 0.2278, 0.5778, 0.7341], ["O", "2i", 0.2413, 0.127, 0.9025], ["O", "2i", 0.2761, 0.8928, 0.1477], ["O", "2i", 0.2884, 0.8168, 0.5296], ["O", "2i", 0.4076, 0.0775, 0.6733]], "relaxed_in": "r²SCAN", "starting_structure": "a measured one from the Crystallography Open Database"}, "notes_on_the_results": {"notes": ["Band gap (PBE0): 5.10 eV, indirect, from a point near k = (0.22, 0.54, 0.47) to a point near k = (0.5, 0.3, 0.33). The least direct gap is 5.16 eV, at a point near k = (0.43, 0.62, 0.54). r²SCAN's own gap is 3.55 eV, and its least direct gap is 3.60 eV. Here k is in the reciprocal axes of the conventional cell."]}, "run_times": {"this_calculation": ["PBE0 single point with band energies (26 atoms, 18 k-points, bands at 9 k-points): 93 s on 16 vCPUs (Intel Xeon)."]}}